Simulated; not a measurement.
{"formula": "Sr3Cr2NbO9", "space_group": "P-3m1", "property": "magnetic ordering temperature, exchange couplings and magnons", "method": {"name": "r²SCAN linear response, with a classical Monte Carlo", "program": "The DFT code and UppASD 6.0.2"}, "notes": ["These values belong to the calculated collinear order, which may well not be the real one, and another order would have others.", "The spins are turned slightly, with all the electrons free to relax, and the energy is mapped on E = −Σ J e·e over pairs of unit vectors, so a positive J favours parallel spins.", "The response leaves out the U with which the crystal was relaxed.", "The model leaves out anisotropy, which can hold a collinear order against a small gain.", "The Curie–Weiss temperature is much rougher than an ordering temperature, and can have the wrong sign where couplings compete.", "A coupling's neighbours are the number of such pairs that an atom of its first site has, on average.", "With the same couplings, quantum spins S would have mean-field and Curie–Weiss temperatures (S + 1)/S times as large as these classical ones.", "The remaining notes are on the crystal's structure and ground state.", "r²SCAN+U can choose the wrong magnetic order, or give one to a crystal that really has none."], "caution": "Some of these results are doubtful; see the notes after them.", "structure": {"cell": {"a": 5.513, "c": 6.769}, "sites": [["Sr", "1a", 0, 0, 0], ["Sr", "2d", "1/3", "2/3", 0.322], ["Cr", "2d", "1/3", "2/3", 0.8425], ["Nb", "1b", 0, 0, 0.5], ["O", "3e", 0.5, 0, 0], ["O", "6i", 0.1683, 0.8317, 0.669]], "relaxed_in": "r²SCAN+U (U = 1 eV on Cr)", "starting_structure": "a calculated one from the Alexandria database"}, "values": {"neel_temperature_K": null, "mean_field_temperature_K": null, "curie_weiss_temperature_K": -222, "model_keeps_the_order": false, "magnon_bandwidth_meV": null, "mean_spins_with_what_they_induce_μB": {"Cr": 2.43}, "chief_couplings": [{"pair": "Cr–Cr", "distance_Å": 3.83, "neighbours": 1, "spins": "opposed", "J_meV": -31.5}, {"pair": "Cr–Cr", "distance_Å": 3.83, "neighbours": 1, "spins": "opposed", "J_meV": -11.7}, {"pair": "Cr–Cr", "distance_Å": 3.83, "neighbours": 1, "spins": "parallel", "J_meV": 8.9}, {"pair": "Cr–Cr", "distance_Å": 5.51, "neighbours": 2, "spins": "opposed", "J_meV": -2.7}, {"pair": "Cr–Cr", "distance_Å": 5.51, "neighbours": 4, "spins": "half opposed", "J_meV": -1.5}, {"pair": "Cr–Cr", "distance_Å": 5.62, "neighbours": 2, "spins": "half opposed", "J_meV": -2.7}, {"pair": "Cr–Cr", "distance_Å": 5.62, "neighbours": 1, "spins": "parallel", "J_meV": 0.7}, {"pair": "Cr–Cr", "distance_Å": 8.69, "neighbours": 6, "spins": "67% opposed", "J_meV": {"from": -4.6, "to": 0.1}}]}, "ground_state": {"method": "r²SCAN+U", "program": "dft", "energy_above_hull_meV_per_atom": 17, "magnetic_order": "antiferromagnetic"}, "notes_on_the_results": {"notes": ["In this calculation it is an insulator, with a gap of 0.20 eV. That is judged on a k-mesh, between whose points so narrow a gap may close.", "All of one atom's couplings add up to: Cr +61.0 meV. In such a sum each counts as positive where it favours this order. The model fades them out between 7 and 14 Å, and each sum is of the faded ones, though the chief couplings are given whole. Pairs that the crystal's symmetry relates have different couplings in this order, which no Heisenberg model on a rigid lattice would give. One cause may be that the order strains the cell, so that the pairs' lengths differ from those listed by up to 0.09 Å. The couplings are therefore averaged for all but the magnons, and then add up to: Cr +15.8 meV. In the model, parallel spins lie 37 meV per spin above this order, with the structure held.", "Cooled in UppASD, the model ends in another collinear order, 8.7 meV per spin below this order. That gain is 52.6% of the cooled state's energy. In that state the Cr–Cr pairs at 3.83 Å that are parallel in this order have a mean cosine of −1.00, and the Cr–Cr pairs at 5.51 Å that are opposed in this order have a mean cosine of +1.00.", "In a classical Monte Carlo (UppASD) the cooled state orders at 79 K, against 129 K in mean field. Since that state isn't the collinear order that was calculated, neither of its temperatures is given as a value. Couplings from small turns may not hold so far from the calculated order, so they suggest only that turning some spins would lower it.", "The response is on a k-mesh of 90 points, with a smearing of 0.05 eV. The DFT code warned that this smearing is too wide for a gap on that mesh, so the couplings may be far from those at 0 K.", "For Cr, Mn, Fe and Ni, r²SCAN's couplings are usually too strong (judging by Alaei et al., arXiv:2504.15764). Classical spins order too low, which partly hides that in the temperature.", "The remaining notes are on the crystal's structure and ground state.", "The pattern of the opposed spins is in doubt, since the order that was lowest in rougher runs seems to lack a change of structure by which the ground state gained.", "In its magnetic order, a distortion strains the crystal by up to 1.0% and shifts atoms by up to 0.05 Å, which is averaged out in the structure that is given.", "In our tests on oxides of tetravalent or pentavalent Cr, so narrow a gap in r²SCAN with a U was typically a quarter of HSE06's. So it may be several times too narrow, though the only one that we could set against measurement was too wide."]}, "run_times": {"this_property": ["r²SCAN single point (30 atoms, 45 k-points, spin-polarised, light settings): 56 s on 16 vCPUs (AMD EPYC).", "r²SCAN single point with exchange couplings (30 atoms, 90 k-points, spin-polarised): 8.5 min on 16 vCPUs (Intel Xeon).", "UppASD, classical Heisenberg Monte Carlo temperature scan with the model's ground state and spin waves (4 spins and 240 couplings per cell, supercells of some thousands of spins): 3.1 min on 2 vCPUs (AMD EPYC).", "Together these used 2.6 vCPU-hours."]}}